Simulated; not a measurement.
{"series": "Pairs of H in oxygen vacancies in amorphous In–Ga–Zn oxides in which Zn is 1/3 of the cations", "what_changes": "how much of the rest is Ga, in place of In, and the rate of cooling where the members' names differ in it", "about": "These values are gathered from the members' own records, and the series may have further members that aren't given here. A pair of members is compared in the methods that have both. The methods disagree on it if two put it in opposite orders, each by more than any stated margin, and it's otherwise too close to tell if one is within that margin. Signs are counted likewise. A percentage is null where the mean size is within the margin. Agreement between methods doesn't show that they're right.", "quantities": [{"quantity": "the share of sites that aren't at charge +2 with the Fermi level at the conduction edge, before any hop, in %", "methods_and_checks": ["Plane-wave PAW DFT, in periodic amorphous cells of about 72 metal atoms that a learned potential quenched and r²SCAN relaxed. r²SCAN found the structures, and the hybrids are single points there. DD-PBE0 has 1/ε∞ of exact exchange, and HISS is a double range-separated hybrid. \"HSE06, relaxed\" is no single point, but has each structure converged again in HSE06. At each charge DFT relaxed starting structures about the site, and for a full shell that stayed there a learned potential proposed more. The lowest form at the site was taken, which needn't be the lowest in the cell. Where hops were searched, it then settled, step by step, into any lower minimum that it reaches with its electrons kept, either over less than 0.2 eV or, if that minimum is no hop away, by a way no higher than its lowest hop. Values are for the settled form unless they say otherwise. At charge 0 only forms with both H on metals were searched, and others may lie lower. At +2, which was searched less widely, the pair is H₂, or one H on metal with a hydroxyl near it. A formation energy has the Fermi level at the conduction edge, counts O from ½O₂ and H from ½H₂ at rest, and has Kumagai and Oba's correction for a charge's images. A level (q/q′) is the Fermi level at which those charges tie. Levels are counted from the same method's conduction edge in the perfect cell, with its atoms at rest, so a negative one is in the gap and a positive one in the band. A site that traps nothing in r²SCAN counts as a donor in the hybrids too, in which no search was made. From each method's conduction edge, 29 levels lay on average 0.57 eV higher in r²SCAN than in the RPA with G₀W₀'s edge, and 0.40 higher in HSE06 (19 and 14% of G₀W₀'s gap). DD-PBE0's and HISS's differed from the RPA's by 2 and 5% of it (root mean squares), though their gaps are 17% wider. In a larger sample r²SCAN's offset from the RPA was about 60% greater in Ga₂O₃ than in In-rich films, and HSE06's 35% (from seven and eight levels), so both probably understate a fall in levels with Ga. Shallow forms may ionise in a larger cell, and are commonest in films with little Ga. We found no measured thermodynamic level or formation energy of this defect in an amorphous film, so those and their trends with composition are unchecked. HSE06's gap of amorphous InGaZnO₄ is 21% under measured ones, and DD-PBE0's and HISS's are 8 to 9% over."], "members": [{"member": "In:Ga:Zn = 2:0:1, cooled at 30 K/ps", "note": "Of 8 sites.", "r²SCAN": 0.0, "HSE06": 0.0, "DD-PBE0": 0.0, "HISS": 0.0}, {"member": "In:Ga:Zn = 5:1:3, cooled at 10 K/ps", "note": "Of 6 sites.", "r²SCAN": 0.0, "HSE06": 0.0, "DD-PBE0": 0.0, "HISS": 0.0}, {"member": "In:Ga:Zn = 3:1:2, cooled at 10 K/ps", "note": "Of 7 sites.", "r²SCAN": 0.0, "HSE06": 0.0, "DD-PBE0": 0.0, "HISS": 0.0}, {"member": "In:Ga:Zn = 4:2:3, cooled at 10 K/ps", "note": "Of 6 sites.", "r²SCAN": 0.0, "HSE06": 0.0, "DD-PBE0": 0.0, "HISS": 0.0}, {"member": "In:Ga:Zn = 1:1:1, cooled at 10 K/ps", "note": "Of 16 sites.", "r²SCAN": 0.0, "HSE06": 0.0, "DD-PBE0": 31.0, "HISS": 25.0}, {"member": "In:Ga:Zn = 1:3:2, cooled at 10 K/ps", "note": "Of 8 sites.", "r²SCAN": 0.0, "HSE06": 0.0, "DD-PBE0": 62.0, "HISS": 50.0}, {"member": "In:Ga:Zn = 0:2:1, cooled at 10 K/ps", "note": "Of 8 sites.", "r²SCAN": 25.0, "HSE06": 62.0, "DD-PBE0": 100.0, "HISS": 100.0}], "agreement": {"margin": 29.0, "all methods": {"on_each_member's_sign": {"agree": 0, "disagree": 0, "too_close_to_tell": 7}, "on_each_pair's_order": {"agree": 0, "disagree": 0, "too_close_to_tell": 21}}, "HSE06 against r²SCAN": {"on_each_member's_sign": {"agree": 0, "disagree": 0, "too_close_to_tell": 7}, "on_each_pair's_order": {"agree": 0, "disagree": 0, "too_close_to_tell": 21}, "mean_difference": 5.29, "mean_absolute_difference_as_percent_of_the_mean_size": null, "mean_absolute_difference_in_changes_between_members_as_percent_of_their_mean_size": null}, "DD-PBE0 against r²SCAN": {"on_each_member's_sign": {"agree": 0, "disagree": 0, "too_close_to_tell": 7}, "on_each_pair's_order": {"agree": 0, "disagree": 0, "too_close_to_tell": 21}, "mean_difference": 24.0, "mean_absolute_difference_as_percent_of_the_mean_size": null, "mean_absolute_difference_in_changes_between_members_as_percent_of_their_mean_size": null}, "HISS against r²SCAN": {"on_each_member's_sign": {"agree": 0, "disagree": 0, "too_close_to_tell": 7}, "on_each_pair's_order": {"agree": 0, "disagree": 0, "too_close_to_tell": 21}, "mean_difference": 21.4, "mean_absolute_difference_as_percent_of_the_mean_size": null, "mean_absolute_difference_in_changes_between_members_as_percent_of_their_mean_size": null}}}, {"quantity": "the mean over sites of the level (+2/0) from the conduction edge, in eV", "methods_and_checks": ["Plane-wave PAW DFT, in periodic amorphous cells of about 72 metal atoms that a learned potential quenched and r²SCAN relaxed. r²SCAN found the structures, and the hybrids are single points there. DD-PBE0 has 1/ε∞ of exact exchange, and HISS is a double range-separated hybrid. \"HSE06, relaxed\" is no single point, but has each structure converged again in HSE06. At each charge DFT relaxed starting structures about the site, and for a full shell that stayed there a learned potential proposed more. The lowest form at the site was taken, which needn't be the lowest in the cell. Where hops were searched, it then settled, step by step, into any lower minimum that it reaches with its electrons kept, either over less than 0.2 eV or, if that minimum is no hop away, by a way no higher than its lowest hop. Values are for the settled form unless they say otherwise. At charge 0 only forms with both H on metals were searched, and others may lie lower. At +2, which was searched less widely, the pair is H₂, or one H on metal with a hydroxyl near it. A formation energy has the Fermi level at the conduction edge, counts O from ½O₂ and H from ½H₂ at rest, and has Kumagai and Oba's correction for a charge's images. A level (q/q′) is the Fermi level at which those charges tie. Levels are counted from the same method's conduction edge in the perfect cell, with its atoms at rest, so a negative one is in the gap and a positive one in the band. A site that has no such form, as one that traps nothing, has no value. Two sites of a cell that give the same values, as where they lead to one form, count once. The methods share their sites, so they can agree on a difference that is only the sites' scatter, and the margin is only about one standard error of a difference. From each method's conduction edge, 29 levels lay on average 0.57 eV higher in r²SCAN than in the RPA with G₀W₀'s edge, and 0.40 higher in HSE06 (19 and 14% of G₀W₀'s gap). DD-PBE0's and HISS's differed from the RPA's by 2 and 5% of it (root mean squares), though their gaps are 17% wider. In a larger sample r²SCAN's offset from the RPA was about 60% greater in Ga₂O₃ than in In-rich films, and HSE06's 35% (from seven and eight levels), so both probably understate a fall in levels with Ga. Shallow forms may ionise in a larger cell, and are commonest in films with little Ga. We found no measured thermodynamic level or formation energy of this defect in an amorphous film, so those and their trends with composition are unchecked. HSE06's gap of amorphous InGaZnO₄ is 21% under measured ones, and DD-PBE0's and HISS's are 8 to 9% over."], "members": [{"member": "In:Ga:Zn = 2:0:1, cooled at 30 K/ps", "note": "Over 7 of 8 sites, with a standard error of about 0.04.", "r²SCAN": 1.18, "HSE06": 1.04, "HISS": 0.66, "HSE06, relaxed": 1.01}, {"member": "In:Ga:Zn = 5:1:3, cooled at 10 K/ps", "note": "Over 6 of 6 sites, with a standard error of about 0.11.", "r²SCAN": 1.1, "HSE06": 0.95, "DD-PBE0": 0.63, "HISS": 0.57, "HSE06, relaxed": 0.91}, {"member": "In:Ga:Zn = 3:1:2, cooled at 10 K/ps", "note": "Over 7 of 7 sites, with a standard error of about 0.07.", "r²SCAN": 0.99, "HSE06": 0.88, "DD-PBE0": 0.55, "HISS": 0.58}, {"member": "In:Ga:Zn = 4:2:3, cooled at 10 K/ps", "note": "Over 6 of 6 sites, with a standard error of about 0.07.", "r²SCAN": 0.98, "HSE06": 0.8, "DD-PBE0": 0.44, "HISS": 0.43}, {"member": "In:Ga:Zn = 1:1:1, cooled at 10 K/ps", "note": "Over 14 of 16 sites, with a standard error of about 0.06.", "r²SCAN": 0.75, "HSE06": 0.58, "DD-PBE0": 0.18, "HISS": 0.22, "HSE06, relaxed": 0.55}, {"member": "In:Ga:Zn = 1:3:2, cooled at 10 K/ps", "note": "Over 7 of 8 sites, with a standard error of about 0.09.", "r²SCAN": 0.57, "HSE06": 0.36, "DD-PBE0": -0.11, "HISS": 0.0, "HSE06, relaxed": 0.32}, {"member": "In:Ga:Zn = 0:2:1, cooled at 10 K/ps", "note": "Over 8 of 8 sites, with a standard error of about 0.09.", "r²SCAN": 0.18, "HSE06": -0.07, "DD-PBE0": -0.62, "HISS": -0.44, "HSE06, relaxed": -0.09}]}, {"quantity": "the mean over sites of the level (+2/0) from the conduction edge once each charge has made the most downhill of its lowest few hops, if any, in eV", "methods_and_checks": ["Plane-wave PAW DFT, in periodic amorphous cells of about 72 metal atoms that a learned potential quenched and r²SCAN relaxed. r²SCAN found the structures, and the hybrids are single points there. DD-PBE0 has 1/ε∞ of exact exchange, and HISS is a double range-separated hybrid. \"HSE06, relaxed\" is no single point, but has each structure converged again in HSE06. At each charge DFT relaxed starting structures about the site, and for a full shell that stayed there a learned potential proposed more. The lowest form at the site was taken, which needn't be the lowest in the cell. Where hops were searched, it then settled, step by step, into any lower minimum that it reaches with its electrons kept, either over less than 0.2 eV or, if that minimum is no hop away, by a way no higher than its lowest hop. Values are for the settled form unless they say otherwise. At charge 0 only forms with both H on metals were searched, and others may lie lower. At +2, which was searched less widely, the pair is H₂, or one H on metal with a hydroxyl near it. A formation energy has the Fermi level at the conduction edge, counts O from ½O₂ and H from ½H₂ at rest, and has Kumagai and Oba's correction for a charge's images. A level (q/q′) is the Fermi level at which those charges tie. Levels are counted from the same method's conduction edge in the perfect cell, with its atoms at rest, so a negative one is in the gap and a positive one in the band. A site that has no such form, as one that traps nothing, has no value. Two sites of a cell that give the same values, as where they lead to one form, count once. The methods share their sites, so they can agree on a difference that is only the sites' scatter, and the margin is only about one standard error of a difference. From each method's conduction edge, 29 levels lay on average 0.57 eV higher in r²SCAN than in the RPA with G₀W₀'s edge, and 0.40 higher in HSE06 (19 and 14% of G₀W₀'s gap). DD-PBE0's and HISS's differed from the RPA's by 2 and 5% of it (root mean squares), though their gaps are 17% wider. In a larger sample r²SCAN's offset from the RPA was about 60% greater in Ga₂O₃ than in In-rich films, and HSE06's 35% (from seven and eight levels), so both probably understate a fall in levels with Ga. Shallow forms may ionise in a larger cell, and are commonest in films with little Ga. We found no measured thermodynamic level or formation energy of this defect in an amorphous film, so those and their trends with composition are unchecked. HSE06's gap of amorphous InGaZnO₄ is 21% under measured ones, and DD-PBE0's and HISS's are 8 to 9% over."], "members": [{"member": "In:Ga:Zn = 2:0:1, cooled at 30 K/ps", "note": "Over 7 of 8 sites, with a standard error of about 0.06.", "r²SCAN": 1.13, "HSE06": 0.99, "DD-PBE0": 0.7, "HISS": 0.62, "HSE06, relaxed": 0.95}, {"member": "In:Ga:Zn = 5:1:3, cooled at 10 K/ps", "note": "Over 6 of 6 sites, with a standard error of about 0.07.", "r²SCAN": 0.97, "HSE06": 0.81, "DD-PBE0": 0.49, "HISS": 0.42, "HSE06, relaxed": 0.78}, {"member": "In:Ga:Zn = 3:1:2, cooled at 10 K/ps", "note": "Over 7 of 7 sites, with a standard error of about 0.08.", "r²SCAN": 0.93, "HSE06": 0.79, "DD-PBE0": 0.45, "HISS": 0.47, "HSE06, relaxed": 0.75}, {"member": "In:Ga:Zn = 4:2:3, cooled at 10 K/ps", "note": "Over 5 of 6 sites, with a standard error of about 0.11.", "r²SCAN": 0.92, "HSE06": 0.75, "DD-PBE0": 0.39, "HISS": 0.41, "HSE06, relaxed": 0.71}, {"member": "In:Ga:Zn = 1:1:1, cooled at 10 K/ps", "note": "Over 14 of 16 sites, with a standard error of about 0.07.", "r²SCAN": 0.67, "HSE06": 0.49, "DD-PBE0": 0.1, "HISS": 0.18, "HSE06, relaxed": 0.46}, {"member": "In:Ga:Zn = 1:3:2, cooled at 10 K/ps", "note": "Over 7 of 8 sites, with a standard error of about 0.13.", "r²SCAN": 0.4, "HSE06": 0.19, "DD-PBE0": -0.28}, {"member": "In:Ga:Zn = 0:2:1, cooled at 10 K/ps", "note": "Over 7 of 8 sites, with a standard error of about 0.13.", "r²SCAN": 0.14, "HSE06": -0.12, "DD-PBE0": -0.69, "HISS": -0.52, "HSE06, relaxed": -0.14}]}, {"quantity": "the mean over sites of the formation energy at charge +2, in eV", "methods_and_checks": ["Plane-wave PAW DFT, in periodic amorphous cells of about 72 metal atoms that a learned potential quenched and r²SCAN relaxed. r²SCAN found the structures, and the hybrids are single points there. DD-PBE0 has 1/ε∞ of exact exchange, and HISS is a double range-separated hybrid. \"HSE06, relaxed\" is no single point, but has each structure converged again in HSE06. At each charge DFT relaxed starting structures about the site, and for a full shell that stayed there a learned potential proposed more. The lowest form at the site was taken, which needn't be the lowest in the cell. Where hops were searched, it then settled, step by step, into any lower minimum that it reaches with its electrons kept, either over less than 0.2 eV or, if that minimum is no hop away, by a way no higher than its lowest hop. Values are for the settled form unless they say otherwise. At charge 0 only forms with both H on metals were searched, and others may lie lower. At +2, which was searched less widely, the pair is H₂, or one H on metal with a hydroxyl near it. A formation energy has the Fermi level at the conduction edge, counts O from ½O₂ and H from ½H₂ at rest, and has Kumagai and Oba's correction for a charge's images. A level (q/q′) is the Fermi level at which those charges tie. Levels are counted from the same method's conduction edge in the perfect cell, with its atoms at rest, so a negative one is in the gap and a positive one in the band. A site that has no such form, as one that traps nothing, has no value. Two sites of a cell that give the same values, as where they lead to one form, count once. The methods share their sites, so they can agree on a difference that is only the sites' scatter, and the margin is only about one standard error of a difference. From each method's conduction edge, 29 levels lay on average 0.57 eV higher in r²SCAN than in the RPA with G₀W₀'s edge, and 0.40 higher in HSE06 (19 and 14% of G₀W₀'s gap). DD-PBE0's and HISS's differed from the RPA's by 2 and 5% of it (root mean squares), though their gaps are 17% wider. In a larger sample r²SCAN's offset from the RPA was about 60% greater in Ga₂O₃ than in In-rich films, and HSE06's 35% (from seven and eight levels), so both probably understate a fall in levels with Ga. Shallow forms may ionise in a larger cell, and are commonest in films with little Ga. We found no measured thermodynamic level or formation energy of this defect in an amorphous film, so those and their trends with composition are unchecked. HSE06's gap of amorphous InGaZnO₄ is 21% under measured ones, and DD-PBE0's and HISS's are 8 to 9% over."], "members": [{"member": "In:Ga:Zn = 2:0:1, cooled at 30 K/ps", "note": "Over 8 of 8 sites, with a standard error of about 0.12.", "r²SCAN": 1.21, "HSE06": 1.3, "DD-PBE0": 1.88, "HISS": 2.21, "HSE06, relaxed": 1.39}, {"member": "In:Ga:Zn = 5:1:3, cooled at 10 K/ps", "note": "Over 6 of 6 sites, with a standard error of about 0.14.", "r²SCAN": 1.56, "HSE06": 1.7, "DD-PBE0": 2.35, "HISS": 2.66, "HSE06, relaxed": 1.78}, {"member": "In:Ga:Zn = 3:1:2, cooled at 10 K/ps", "note": "Over 7 of 7 sites, with a standard error of about 0.18.", "r²SCAN": 1.98, "HSE06": 2.08, "DD-PBE0": 2.76, "HISS": 2.95, "HSE06, relaxed": 2.15}, {"member": "In:Ga:Zn = 4:2:3, cooled at 10 K/ps", "note": "Over 6 of 6 sites, with a standard error of about 0.15.", "r²SCAN": 2.05, "HSE06": 2.21, "DD-PBE0": 2.94, "HISS": 3.11, "HSE06, relaxed": 2.28}, {"member": "In:Ga:Zn = 1:1:1, cooled at 10 K/ps", "note": "Over 15 of 16 sites, with a standard error of about 0.11.", "r²SCAN": 2.44, "HSE06": 2.67, "DD-PBE0": 3.49, "HISS": 3.61, "HSE06, relaxed": 2.73}, {"member": "In:Ga:Zn = 1:3:2, cooled at 10 K/ps", "note": "Over 8 of 8 sites, with a standard error of about 0.18.", "r²SCAN": 3.12, "HSE06": 3.45, "DD-PBE0": 4.44, "HISS": 4.42, "HSE06, relaxed": 3.52}, {"member": "In:Ga:Zn = 0:2:1, cooled at 10 K/ps", "note": "Over 8 of 8 sites, with a standard error of about 0.21.", "r²SCAN": 3.85, "HSE06": 4.27, "DD-PBE0": 5.43, "HISS": 5.27, "HSE06, relaxed": 4.32}], "agreement": {"margin": 0.3, "all methods": {"on_each_member's_sign": {"agree": 7, "disagree": 0}, "on_each_pair's_order": {"agree": 19, "disagree": 0, "too_close_to_tell": 2}}, "HSE06 against r²SCAN": {"on_each_member's_sign": {"agree": 7, "disagree": 0}, "on_each_pair's_order": {"agree": 20, "disagree": 0, "too_close_to_tell": 1}, "mean_difference": 0.21, "mean_absolute_difference_as_percent_of_the_mean_size": 9.1, "mean_absolute_difference_in_changes_between_members_as_percent_of_their_mean_size": 13.4}, "DD-PBE0 against r²SCAN": {"on_each_member's_sign": {"agree": 7, "disagree": 0}, "on_each_pair's_order": {"agree": 20, "disagree": 0, "too_close_to_tell": 1}, "mean_difference": 1.01, "mean_absolute_difference_as_percent_of_the_mean_size": 43.7, "mean_absolute_difference_in_changes_between_members_as_percent_of_their_mean_size": 35.4}, "HISS against r²SCAN": {"on_each_member's_sign": {"agree": 7, "disagree": 0}, "on_each_pair's_order": {"agree": 19, "disagree": 0, "too_close_to_tell": 2}, "mean_difference": 1.15, "mean_absolute_difference_as_percent_of_the_mean_size": 49.5, "mean_absolute_difference_in_changes_between_members_as_percent_of_their_mean_size": 17.9}, "HSE06, relaxed against r²SCAN": {"on_each_member's_sign": {"agree": 7, "disagree": 0}, "on_each_pair's_order": {"agree": 20, "disagree": 0, "too_close_to_tell": 1}, "mean_difference": 0.28, "mean_absolute_difference_as_percent_of_the_mean_size": 12.1, "mean_absolute_difference_in_changes_between_members_as_percent_of_their_mean_size": 12.3}}}, {"quantity": "the mean over sites of the formation energy at charge 0, in eV", "methods_and_checks": ["Plane-wave PAW DFT, in periodic amorphous cells of about 72 metal atoms that a learned potential quenched and r²SCAN relaxed. r²SCAN found the structures, and the hybrids are single points there. DD-PBE0 has 1/ε∞ of exact exchange, and HISS is a double range-separated hybrid. \"HSE06, relaxed\" is no single point, but has each structure converged again in HSE06. At each charge DFT relaxed starting structures about the site, and for a full shell that stayed there a learned potential proposed more. The lowest form at the site was taken, which needn't be the lowest in the cell. Where hops were searched, it then settled, step by step, into any lower minimum that it reaches with its electrons kept, either over less than 0.2 eV or, if that minimum is no hop away, by a way no higher than its lowest hop. Values are for the settled form unless they say otherwise. At charge 0 only forms with both H on metals were searched, and others may lie lower. At +2, which was searched less widely, the pair is H₂, or one H on metal with a hydroxyl near it. A formation energy has the Fermi level at the conduction edge, counts O from ½O₂ and H from ½H₂ at rest, and has Kumagai and Oba's correction for a charge's images. A level (q/q′) is the Fermi level at which those charges tie. Levels are counted from the same method's conduction edge in the perfect cell, with its atoms at rest, so a negative one is in the gap and a positive one in the band. A site that has no such form, as one that traps nothing, has no value. Two sites of a cell that give the same values, as where they lead to one form, count once. The methods share their sites, so they can agree on a difference that is only the sites' scatter, and the margin is only about one standard error of a difference. From each method's conduction edge, 29 levels lay on average 0.57 eV higher in r²SCAN than in the RPA with G₀W₀'s edge, and 0.40 higher in HSE06 (19 and 14% of G₀W₀'s gap). DD-PBE0's and HISS's differed from the RPA's by 2 and 5% of it (root mean squares), though their gaps are 17% wider. In a larger sample r²SCAN's offset from the RPA was about 60% greater in Ga₂O₃ than in In-rich films, and HSE06's 35% (from seven and eight levels), so both probably understate a fall in levels with Ga. Shallow forms may ionise in a larger cell, and are commonest in films with little Ga. We found no measured thermodynamic level or formation energy of this defect in an amorphous film, so those and their trends with composition are unchecked. HSE06's gap of amorphous InGaZnO₄ is 21% under measured ones, and DD-PBE0's and HISS's are 8 to 9% over."], "members": [{"member": "In:Ga:Zn = 2:0:1, cooled at 30 K/ps", "note": "Over 7 of 8 sites, with a standard error of about 0.12.", "r²SCAN": 3.58, "HSE06": 3.38, "DD-PBE0": 3.38, "HISS": 3.52, "HSE06, relaxed": 3.38}, {"member": "In:Ga:Zn = 5:1:3, cooled at 10 K/ps", "note": "Over 6 of 6 sites, with a standard error of about 0.24.", "r²SCAN": 3.77, "HSE06": 3.6, "DD-PBE0": 3.6, "HISS": 3.79, "HSE06, relaxed": 3.6}, {"member": "In:Ga:Zn = 3:1:2, cooled at 10 K/ps", "note": "Over 7 of 7 sites, with a standard error of about 0.14.", "r²SCAN": 3.96, "HSE06": 3.85, "DD-PBE0": 3.85, "HISS": 4.1, "HSE06, relaxed": 3.84}, {"member": "In:Ga:Zn = 4:2:3, cooled at 10 K/ps", "note": "Over 6 of 6 sites, with a standard error of about 0.18.", "r²SCAN": 4.02, "HSE06": 3.82, "DD-PBE0": 3.82, "HISS": 3.97, "HSE06, relaxed": 3.81}, {"member": "In:Ga:Zn = 1:1:1, cooled at 10 K/ps", "note": "Over 15 of 16 sites, with a standard error of about 0.12.", "r²SCAN": 3.93, "HSE06": 3.81, "DD-PBE0": 3.82, "HISS": 4.03, "HSE06, relaxed": 3.81}, {"member": "In:Ga:Zn = 1:3:2, cooled at 10 K/ps", "note": "Over 7 of 8 sites, with a standard error of about 0.11.", "r²SCAN": 4.17, "HSE06": 4.08, "DD-PBE0": 4.1, "HISS": 4.3, "HSE06, relaxed": 4.07}, {"member": "In:Ga:Zn = 0:2:1, cooled at 10 K/ps", "note": "Over 8 of 8 sites, with a standard error of about 0.09.", "r²SCAN": 4.2, "HSE06": 4.14, "DD-PBE0": 4.19, "HISS": 4.4, "HSE06, relaxed": 4.14}], "agreement": {"margin": 0.34, "all methods": {"on_each_member's_sign": {"agree": 7, "disagree": 0}, "on_each_pair's_order": {"agree": 7, "disagree": 0, "too_close_to_tell": 14}}, "HSE06 against r²SCAN": {"on_each_member's_sign": {"agree": 7, "disagree": 0}, "on_each_pair's_order": {"agree": 7, "disagree": 0, "too_close_to_tell": 14}, "mean_difference": -0.136, "mean_absolute_difference_as_percent_of_the_mean_size": 3.4, "mean_absolute_difference_in_changes_between_members_as_percent_of_their_mean_size": null}, "DD-PBE0 against r²SCAN": {"on_each_member's_sign": {"agree": 7, "disagree": 0}, "on_each_pair's_order": {"agree": 7, "disagree": 0, "too_close_to_tell": 14}, "mean_difference": -0.124, "mean_absolute_difference_as_percent_of_the_mean_size": 3.1, "mean_absolute_difference_in_changes_between_members_as_percent_of_their_mean_size": null}, "HISS against r²SCAN": {"on_each_member's_sign": {"agree": 7, "disagree": 0}, "on_each_pair's_order": {"agree": 7, "disagree": 0, "too_close_to_tell": 14}, "mean_difference": 0.0686, "mean_absolute_difference_as_percent_of_the_mean_size": 2.5, "mean_absolute_difference_in_changes_between_members_as_percent_of_their_mean_size": null}, "HSE06, relaxed against r²SCAN": {"on_each_member's_sign": {"agree": 7, "disagree": 0}, "on_each_pair's_order": {"agree": 7, "disagree": 0, "too_close_to_tell": 14}, "mean_difference": -0.14, "mean_absolute_difference_as_percent_of_the_mean_size": 3.5, "mean_absolute_difference_in_changes_between_members_as_percent_of_their_mean_size": null}}}, {"quantity": "the mean over sites of the energy of filling the same site's vacancy from H₂, from charge 0 to 0, for each H and with electrons at the conduction edge, in eV", "methods_and_checks": ["Plane-wave PAW DFT, in periodic amorphous cells of about 72 metal atoms that a learned potential quenched and r²SCAN relaxed. r²SCAN found the structures, and the hybrids are single points there. DD-PBE0 has 1/ε∞ of exact exchange, and HISS is a double range-separated hybrid. \"HSE06, relaxed\" is no single point, but has each structure converged again in HSE06. At each charge DFT relaxed starting structures about the site, and for a full shell that stayed there a learned potential proposed more. The lowest form at the site was taken, which needn't be the lowest in the cell. Where hops were searched, it then settled, step by step, into any lower minimum that it reaches with its electrons kept, either over less than 0.2 eV or, if that minimum is no hop away, by a way no higher than its lowest hop. Values are for the settled form unless they say otherwise. At charge 0 only forms with both H on metals were searched, and others may lie lower. At +2, which was searched less widely, the pair is H₂, or one H on metal with a hydroxyl near it. A formation energy has the Fermi level at the conduction edge, counts O from ½O₂ and H from ½H₂ at rest, and has Kumagai and Oba's correction for a charge's images. A level (q/q′) is the Fermi level at which those charges tie. Levels are counted from the same method's conduction edge in the perfect cell, with its atoms at rest, so a negative one is in the gap and a positive one in the band. A site that has no such form, as one that traps nothing, has no value. Two sites of a cell that give the same values, as where they lead to one form, count once. The methods share their sites, so they can agree on a difference that is only the sites' scatter, and the margin is only about one standard error of a difference. From each method's conduction edge, 29 levels lay on average 0.57 eV higher in r²SCAN than in the RPA with G₀W₀'s edge, and 0.40 higher in HSE06 (19 and 14% of G₀W₀'s gap). DD-PBE0's and HISS's differed from the RPA's by 2 and 5% of it (root mean squares), though their gaps are 17% wider. In a larger sample r²SCAN's offset from the RPA was about 60% greater in Ga₂O₃ than in In-rich films, and HSE06's 35% (from seven and eight levels), so both probably understate a fall in levels with Ga. Shallow forms may ionise in a larger cell, and are commonest in films with little Ga. We found no measured thermodynamic level or formation energy of this defect in an amorphous film, so those and their trends with composition are unchecked. HSE06's gap of amorphous InGaZnO₄ is 21% under measured ones, and DD-PBE0's and HISS's are 8 to 9% over."], "members": [{"member": "In:Ga:Zn = 2:0:1, cooled at 30 K/ps", "note": "Over 5 of 8 sites, with a standard error of about 0.08.", "HSE06": 0.2, "DD-PBE0": 0.19, "HISS": 0.07, "HSE06, relaxed": 0.2}, {"member": "In:Ga:Zn = 3:1:2, cooled at 10 K/ps", "note": "Over 6 of 7 sites, with a standard error of about 0.11.", "r²SCAN": 0.26, "HSE06": 0.33, "DD-PBE0": 0.32, "HISS": 0.25, "HSE06, relaxed": 0.33}, {"member": "In:Ga:Zn = 4:2:3, cooled at 10 K/ps", "note": "Over 5 of 6 sites, with a standard error of about 0.05.", "r²SCAN": 0.23, "HSE06": 0.25, "DD-PBE0": 0.22, "HISS": 0.11, "HSE06, relaxed": 0.25}, {"member": "In:Ga:Zn = 1:1:1, cooled at 10 K/ps", "note": "Over 14 of 16 sites, with a standard error of about 0.05.", "r²SCAN": 0.14, "HSE06": 0.18, "HISS": 0.07, "HSE06, relaxed": 0.18}, {"member": "In:Ga:Zn = 1:3:2, cooled at 10 K/ps", "note": "Over 7 of 8 sites, with a standard error of about 0.03.", "r²SCAN": 0.24, "HSE06": 0.28, "DD-PBE0": 0.24, "HISS": 0.18, "HSE06, relaxed": 0.27}, {"member": "In:Ga:Zn = 0:2:1, cooled at 10 K/ps", "note": "Over 6 of 8 sites, with a standard error of about 0.06.", "r²SCAN": 0.04, "HSE06": 0.09, "DD-PBE0": 0.05, "HISS": 0.01, "HSE06, relaxed": 0.09}]}, {"quantity": "the mean over sites of the energy of filling the same site's vacancy from H₂, from charge +2 to 0, for each H and with electrons at the conduction edge, in eV", "methods_and_checks": ["Plane-wave PAW DFT, in periodic amorphous cells of about 72 metal atoms that a learned potential quenched and r²SCAN relaxed. r²SCAN found the structures, and the hybrids are single points there. DD-PBE0 has 1/ε∞ of exact exchange, and HISS is a double range-separated hybrid. \"HSE06, relaxed\" is no single point, but has each structure converged again in HSE06. At each charge DFT relaxed starting structures about the site, and for a full shell that stayed there a learned potential proposed more. The lowest form at the site was taken, which needn't be the lowest in the cell. Where hops were searched, it then settled, step by step, into any lower minimum that it reaches with its electrons kept, either over less than 0.2 eV or, if that minimum is no hop away, by a way no higher than its lowest hop. Values are for the settled form unless they say otherwise. At charge 0 only forms with both H on metals were searched, and others may lie lower. At +2, which was searched less widely, the pair is H₂, or one H on metal with a hydroxyl near it. A formation energy has the Fermi level at the conduction edge, counts O from ½O₂ and H from ½H₂ at rest, and has Kumagai and Oba's correction for a charge's images. A level (q/q′) is the Fermi level at which those charges tie. Levels are counted from the same method's conduction edge in the perfect cell, with its atoms at rest, so a negative one is in the gap and a positive one in the band. A site that has no such form, as one that traps nothing, has no value. Two sites of a cell that give the same values, as where they lead to one form, count once. The methods share their sites, so they can agree on a difference that is only the sites' scatter, and the margin is only about one standard error of a difference. From each method's conduction edge, 29 levels lay on average 0.57 eV higher in r²SCAN than in the RPA with G₀W₀'s edge, and 0.40 higher in HSE06 (19 and 14% of G₀W₀'s gap). DD-PBE0's and HISS's differed from the RPA's by 2 and 5% of it (root mean squares), though their gaps are 17% wider. In a larger sample r²SCAN's offset from the RPA was about 60% greater in Ga₂O₃ than in In-rich films, and HSE06's 35% (from seven and eight levels), so both probably understate a fall in levels with Ga. Shallow forms may ionise in a larger cell, and are commonest in films with little Ga. We found no measured thermodynamic level or formation energy of this defect in an amorphous film, so those and their trends with composition are unchecked. HSE06's gap of amorphous InGaZnO₄ is 21% under measured ones, and DD-PBE0's and HISS's are 8 to 9% over."], "members": [{"member": "In:Ga:Zn = 2:0:1, cooled at 30 K/ps", "note": "Over 8 of 8 sites, with a standard error of about 0.20.", "HSE06": 0.69, "DD-PBE0": 0.4, "HISS": 0.25}, {"member": "In:Ga:Zn = 3:1:2, cooled at 10 K/ps", "note": "Over 6 of 7 sites, with a standard error of about 0.10.", "r²SCAN": 0.46, "HSE06": 0.34, "DD-PBE0": -0.01, "HISS": -0.06, "HSE06, relaxed": 0.31}, {"member": "In:Ga:Zn = 4:2:3, cooled at 10 K/ps", "note": "Over 6 of 6 sites, with a standard error of about 0.07.", "r²SCAN": 0.56, "HSE06": 0.37, "DD-PBE0": -0.01, "HISS": -0.07, "HSE06, relaxed": 0.33}, {"member": "In:Ga:Zn = 1:1:1, cooled at 10 K/ps", "note": "Over 14 of 16 sites, with a standard error of about 0.06.", "r²SCAN": 0.24, "HSE06": 0.07, "DD-PBE0": -0.35, "HISS": -0.36, "HSE06, relaxed": 0.04}, {"member": "In:Ga:Zn = 1:3:2, cooled at 10 K/ps", "note": "Over 7 of 8 sites, with a standard error of about 0.12.", "r²SCAN": 0.2, "HSE06": -0.03, "DD-PBE0": -0.53, "HISS": -0.48, "HSE06, relaxed": -0.07}, {"member": "In:Ga:Zn = 0:2:1, cooled at 10 K/ps", "note": "Over 5 of 8 sites, with a standard error of about 0.10.", "r²SCAN": -0.19, "HSE06": -0.42, "DD-PBE0": -1.0, "HISS": -0.85, "HSE06, relaxed": -0.44}]}, {"quantity": "the mean over sites of the barrier of the lowest hop found at charge 0 (H moves among the metals), in eV", "methods_and_checks": ["Plane-wave PAW DFT, in periodic amorphous cells of about 72 metal atoms that a learned potential quenched and r²SCAN relaxed. r²SCAN found the structures, and the hybrids are single points there. DD-PBE0 has 1/ε∞ of exact exchange, and HISS is a double range-separated hybrid. \"HSE06, relaxed\" is no single point, but has each structure converged again in HSE06. At each charge DFT relaxed starting structures about the site, and for a full shell that stayed there a learned potential proposed more. The lowest form at the site was taken, which needn't be the lowest in the cell. Where hops were searched, it then settled, step by step, into any lower minimum that it reaches with its electrons kept, either over less than 0.2 eV or, if that minimum is no hop away, by a way no higher than its lowest hop. Values are for the settled form unless they say otherwise. At charge 0 only forms with both H on metals were searched, and others may lie lower. At +2, which was searched less widely, the pair is H₂, or one H on metal with a hydroxyl near it. A hop moves an O or H by over 1.5 Å to another site, or changes what an H is bonded to. It keeps any trapped electrons at every minimum and saddle on its way, and in r²SCAN has a barrier back of at least 0.15 eV. Its barrier is r²SCAN's highest saddle over the start, with no zero-point energy or correction for images. Where it has several, those within 0.1 eV of that one were tested too, and some lower ones, as where its prefactor is large. Its rate adds the waiting time over any of them that lengthens the wait by a quarter or more in some method. An untested one may still be the slowest. A rate is along that one way, and counts no time in any minimum but the start. A hop's end may fall further. A single hop may be undone, so these aren't the activation energies of diffusion. A hop is a site's lowest of its sort in r²SCAN, even where the defect would sooner ionise. A site has no value where none of that sort was converged, and may have none where its search suggests a lower one, so those that have one needn't be typical. Nor has it one in a method in which the hop is shallow, with a filled level at its start or a counted saddle over the conduction edge or within 0.3 eV of it. Two sites of a cell that give the same values, as where they lead to one form, count once. The methods share their sites, so they can agree on a difference that is only the sites' scatter, and the margin is only about one standard error of a difference. Against the RPA at the same structures, 36 barriers of defects with H were on average 12% lower in r²SCAN, and 7 to 8% in HSE06 and DD-PBE0, while HISS's scattered by 12%. For 24 of bare vacancies, the root mean square difference was 5% in HSE06 and DD-PBE0, 10% in r²SCAN and 14% in HISS. Converged again in cells eight times as large, in r²SCAN at the lower cutoff, 61 barriers moved by 0.10 eV (root mean square; 12% of their mean), and most where the defect rearranges the film widely. Nine more had saddles whose filled level lay over r²SCAN's conduction edge or within 0.3 eV of it, and at least four of those ionised. Even with their electrons kept at the defect, the nine fell by 25% on average (17% in HSE06 at those structures), and two by over 75%. We found no measured barrier or rate that is known to be this defect's, so these values are unchecked. Models of films' anneals and transistors' drift that were built on like calculations have missed their tests against measurements."], "members": [{"member": "In:Ga:Zn = 2:0:1, cooled at 30 K/ps", "note": "Over 7 of 8 sites, with a standard error of about 0.17. In r²SCAN the defect would probably ionise first at 2 of them.", "HSE06": 0.91, "DD-PBE0": 0.91, "HISS": 1.01, "HSE06, relaxed": 0.91}, {"member": "In:Ga:Zn = 5:1:3, cooled at 10 K/ps", "note": "Over 6 of 6 sites, with a standard error of about 0.25."}, {"member": "In:Ga:Zn = 3:1:2, cooled at 10 K/ps", "note": "Over 5 of 7 sites, with a standard error of about 0.11.", "r²SCAN": 0.68, "HSE06": 0.62, "DD-PBE0": 0.62, "HISS": 0.6, "HSE06, relaxed": 0.63}, {"member": "In:Ga:Zn = 4:2:3, cooled at 10 K/ps", "note": "Over 6 of 6 sites, with a standard error of about 0.17. In r²SCAN the defect would probably ionise first at 1 of them.", "r²SCAN": 0.63, "HSE06": 0.66, "DD-PBE0": 0.67, "HISS": 0.74, "HSE06, relaxed": 0.67}, {"member": "In:Ga:Zn = 1:1:1, cooled at 10 K/ps", "note": "Over 13 of 16 sites, with a standard error of about 0.13.", "HSE06": 0.77, "DD-PBE0": 0.78, "HISS": 0.83, "HSE06, relaxed": 0.77}, {"member": "In:Ga:Zn = 1:3:2, cooled at 10 K/ps", "note": "Over 7 of 8 sites, with a standard error of about 0.13.", "r²SCAN": 0.63, "HSE06": 0.69, "DD-PBE0": 0.72, "HISS": 0.82}, {"member": "In:Ga:Zn = 0:2:1, cooled at 10 K/ps", "note": "Over 8 of 8 sites, with a standard error of about 0.11.", "HSE06": 0.85, "DD-PBE0": 0.87, "HISS": 0.92, "HSE06, relaxed": 0.85}]}, {"quantity": "the mean over sites of log10 of the rate per second of the lowest hop found at charge 0 (H moves among the metals), at 400 °C", "methods_and_checks": ["Plane-wave PAW DFT, in periodic amorphous cells of about 72 metal atoms that a learned potential quenched and r²SCAN relaxed. r²SCAN found the structures, and the hybrids are single points there. DD-PBE0 has 1/ε∞ of exact exchange, and HISS is a double range-separated hybrid. \"HSE06, relaxed\" is no single point, but has each structure converged again in HSE06. At each charge DFT relaxed starting structures about the site, and for a full shell that stayed there a learned potential proposed more. The lowest form at the site was taken, which needn't be the lowest in the cell. Where hops were searched, it then settled, step by step, into any lower minimum that it reaches with its electrons kept, either over less than 0.2 eV or, if that minimum is no hop away, by a way no higher than its lowest hop. Values are for the settled form unless they say otherwise. At charge 0 only forms with both H on metals were searched, and others may lie lower. At +2, which was searched less widely, the pair is H₂, or one H on metal with a hydroxyl near it. A hop moves an O or H by over 1.5 Å to another site, or changes what an H is bonded to. It keeps any trapped electrons at every minimum and saddle on its way, and in r²SCAN has a barrier back of at least 0.15 eV. Its barrier is r²SCAN's highest saddle over the start, with no zero-point energy or correction for images. Where it has several, those within 0.1 eV of that one were tested too, and some lower ones, as where its prefactor is large. Its rate adds the waiting time over any of them that lengthens the wait by a quarter or more in some method. An untested one may still be the slowest. A rate is along that one way, and counts no time in any minimum but the start. A hop's end may fall further. A single hop may be undone, so these aren't the activation energies of diffusion. A hop is a site's lowest of its sort in r²SCAN, even where the defect would sooner ionise. A site has no value where none of that sort was converged, and may have none where its search suggests a lower one, so those that have one needn't be typical. Nor has it one in a method in which the hop is shallow, with a filled level at its start or a counted saddle over the conduction edge or within 0.3 eV of it. Rates are from harmonic transition-state theory with quantum modes and no thermal expansion, times Skodje and Truhlar's tunnelling factor for a parabolic barrier. A prefactor is one saddle's rate divided by exp(−barrier/kT), so it includes the zero-point energy, which the barrier leaves out. Every method's rate has r²SCAN's prefactor, in which any other mode within 15 cm⁻¹ of zero counts as 15. Two sites of a cell that give the same values, as where they lead to one form, count once. The methods share their sites, so they can agree on a difference that is only the sites' scatter, and the margin is only about one standard error of a difference. Against the RPA at the same structures, 36 barriers of defects with H were on average 12% lower in r²SCAN, and 7 to 8% in HSE06 and DD-PBE0, while HISS's scattered by 12%. For 24 of bare vacancies, the root mean square difference was 5% in HSE06 and DD-PBE0, 10% in r²SCAN and 14% in HISS. Converged again in cells eight times as large, in r²SCAN at the lower cutoff, 61 barriers moved by 0.10 eV (root mean square; 12% of their mean), and most where the defect rearranges the film widely. Nine more had saddles whose filled level lay over r²SCAN's conduction edge or within 0.3 eV of it, and at least four of those ionised. Even with their electrons kept at the defect, the nine fell by 25% on average (17% in HSE06 at those structures), and two by over 75%. We found no measured barrier or rate that is known to be this defect's, so these values are unchecked. Models of films' anneals and transistors' drift that were built on like calculations have missed their tests against measurements."], "members": [{"member": "In:Ga:Zn = 2:0:1, cooled at 30 K/ps", "note": "Over 7 of 8 sites, with a standard error of about 1.29. In r²SCAN the defect would probably ionise first at 2 of them.", "r²SCAN": 6.9, "HSE06": 6.4, "DD-PBE0": 6.4, "HISS": 5.7, "HSE06, relaxed": 6.4}, {"member": "In:Ga:Zn = 5:1:3, cooled at 10 K/ps", "note": "Over 6 of 6 sites, with a standard error of about 1.72.", "r²SCAN": 7.9, "HSE06": 7.3, "DD-PBE0": 7.3, "HISS": 6.5, "HSE06, relaxed": 7.3}, {"member": "In:Ga:Zn = 3:1:2, cooled at 10 K/ps", "note": "Over 5 of 7 sites, with a standard error of about 1.03.", "r²SCAN": 6.8, "HSE06": 7.5, "DD-PBE0": 7.5, "HISS": 7.8, "HSE06, relaxed": 7.4}, {"member": "In:Ga:Zn = 4:2:3, cooled at 10 K/ps", "note": "Over 6 of 6 sites, with a standard error of about 1.17. In r²SCAN the defect would probably ionise first at 1 of them. At 1 of the 6 sites the hop is too fast for the theory in some method, and the mean takes its formula's rate all the same, up to kT/h.", "r²SCAN": 8.6, "HSE06": 8.3, "DD-PBE0": 8.2, "HISS": 7.7, "HSE06, relaxed": 8.3}, {"member": "In:Ga:Zn = 1:1:1, cooled at 10 K/ps", "note": "Over 13 of 16 sites, with a standard error of about 0.91.", "r²SCAN": 7.6, "HSE06": 7.5, "DD-PBE0": 7.4, "HISS": 7.0, "HSE06, relaxed": 7.5}, {"member": "In:Ga:Zn = 1:3:2, cooled at 10 K/ps", "note": "Over 7 of 8 sites, with a standard error of about 0.89.", "r²SCAN": 8.8, "HSE06": 8.4, "DD-PBE0": 8.2, "HISS": 7.4}, {"member": "In:Ga:Zn = 0:2:1, cooled at 10 K/ps", "note": "Over 8 of 8 sites, with a standard error of about 0.62.", "r²SCAN": 6.9, "HSE06": 6.8, "DD-PBE0": 6.6, "HISS": 6.2, "HSE06, relaxed": 6.8}], "agreement": {"margin": 2.44, "all methods": {"on_each_member's_sign": {"agree": 7, "disagree": 0}, "on_each_pair's_order": {"agree": 0, "disagree": 0, "too_close_to_tell": 21}}, "HSE06 against r²SCAN": {"on_each_member's_sign": {"agree": 7, "disagree": 0}, "on_each_pair's_order": {"agree": 0, "disagree": 0, "too_close_to_tell": 21}, "mean_difference": -0.186, "mean_absolute_difference_as_percent_of_the_mean_size": 5.0, "mean_absolute_difference_in_changes_between_members_as_percent_of_their_mean_size": null}, "DD-PBE0 against r²SCAN": {"on_each_member's_sign": {"agree": 7, "disagree": 0}, "on_each_pair's_order": {"agree": 0, "disagree": 0, "too_close_to_tell": 21}, "mean_difference": -0.271, "mean_absolute_difference_as_percent_of_the_mean_size": 6.2, "mean_absolute_difference_in_changes_between_members_as_percent_of_their_mean_size": null}, "HISS against r²SCAN": {"on_each_member's_sign": {"agree": 7, "disagree": 0}, "on_each_pair's_order": {"agree": 0, "disagree": 0, "too_close_to_tell": 21}, "mean_difference": -0.743, "mean_absolute_difference_as_percent_of_the_mean_size": 13.5, "mean_absolute_difference_in_changes_between_members_as_percent_of_their_mean_size": null}, "HSE06, relaxed against r²SCAN": {"on_each_member's_sign": {"agree": 6, "disagree": 0}, "on_each_pair's_order": {"agree": 0, "disagree": 0, "too_close_to_tell": 15}, "mean_difference": -0.167, "mean_absolute_difference_as_percent_of_the_mean_size": 4.9, "mean_absolute_difference_in_changes_between_members_as_percent_of_their_mean_size": null}}}, {"quantity": "the mean over sites of the barrier of the lowest hop found at charge 0 (from two H on metals to one H on metal and a hydroxyl), in eV", "methods_and_checks": ["Plane-wave PAW DFT, in periodic amorphous cells of about 72 metal atoms that a learned potential quenched and r²SCAN relaxed. r²SCAN found the structures, and the hybrids are single points there. DD-PBE0 has 1/ε∞ of exact exchange, and HISS is a double range-separated hybrid. \"HSE06, relaxed\" is no single point, but has each structure converged again in HSE06. At each charge DFT relaxed starting structures about the site, and for a full shell that stayed there a learned potential proposed more. The lowest form at the site was taken, which needn't be the lowest in the cell. Where hops were searched, it then settled, step by step, into any lower minimum that it reaches with its electrons kept, either over less than 0.2 eV or, if that minimum is no hop away, by a way no higher than its lowest hop. Values are for the settled form unless they say otherwise. At charge 0 only forms with both H on metals were searched, and others may lie lower. At +2, which was searched less widely, the pair is H₂, or one H on metal with a hydroxyl near it. A hop moves an O or H by over 1.5 Å to another site, or changes what an H is bonded to. It keeps any trapped electrons at every minimum and saddle on its way, and in r²SCAN has a barrier back of at least 0.15 eV. Its barrier is r²SCAN's highest saddle over the start, with no zero-point energy or correction for images. Where it has several, those within 0.1 eV of that one were tested too, and some lower ones, as where its prefactor is large. Its rate adds the waiting time over any of them that lengthens the wait by a quarter or more in some method. An untested one may still be the slowest. A rate is along that one way, and counts no time in any minimum but the start. A hop's end may fall further. A single hop may be undone, so these aren't the activation energies of diffusion. A hop is a site's lowest of its sort in r²SCAN, even where the defect would sooner ionise. A site has no value where none of that sort was converged, and may have none where its search suggests a lower one, so those that have one needn't be typical. Nor has it one in a method in which the hop is shallow, with a filled level at its start or a counted saddle over the conduction edge or within 0.3 eV of it. Two sites of a cell that give the same values, as where they lead to one form, count once. The methods share their sites, so they can agree on a difference that is only the sites' scatter, and the margin is only about one standard error of a difference. Against the RPA at the same structures, 36 barriers of defects with H were on average 12% lower in r²SCAN, and 7 to 8% in HSE06 and DD-PBE0, while HISS's scattered by 12%. For 24 of bare vacancies, the root mean square difference was 5% in HSE06 and DD-PBE0, 10% in r²SCAN and 14% in HISS. Converged again in cells eight times as large, in r²SCAN at the lower cutoff, 61 barriers moved by 0.10 eV (root mean square; 12% of their mean), and most where the defect rearranges the film widely. Nine more had saddles whose filled level lay over r²SCAN's conduction edge or within 0.3 eV of it, and at least four of those ionised. Even with their electrons kept at the defect, the nine fell by 25% on average (17% in HSE06 at those structures), and two by over 75%. We found no measured barrier or rate that is known to be this defect's, so these values are unchecked. Models of films' anneals and transistors' drift that were built on like calculations have missed their tests against measurements."], "members": [{"member": "In:Ga:Zn = 5:1:3, cooled at 10 K/ps", "note": "Over 4 of 6 sites, with a standard error of about 0.19. In r²SCAN the hop is shallow at 3 of them, where a larger cell would probably lower its barrier.", "HSE06": 1.37, "DD-PBE0": 1.38, "HISS": 1.5, "HSE06, relaxed": 1.37}, {"member": "In:Ga:Zn = 3:1:2, cooled at 10 K/ps", "note": "Over 6 of 7 sites, with a standard error of about 0.11. In r²SCAN the defect would probably ionise first at 1 of them, and the hop is shallow at 2 of them, where a larger cell would probably lower its barrier.", "HSE06": 1.16, "DD-PBE0": 1.18, "HISS": 1.32, "HSE06, relaxed": 1.17}, {"member": "In:Ga:Zn = 4:2:3, cooled at 10 K/ps", "note": "Over 4 of 6 sites, with a standard error of about 0.23. In r²SCAN the defect would probably ionise first at 1 of them, and the hop is shallow at 1 of them, where a larger cell would probably lower its barrier.", "HSE06": 0.99, "DD-PBE0": 1.01, "HISS": 1.14, "HSE06, relaxed": 1.0}, {"member": "In:Ga:Zn = 1:1:1, cooled at 10 K/ps", "note": "Over 11 of 16 sites, with a standard error of about 0.10.", "r²SCAN": 1.23, "HSE06": 1.3, "DD-PBE0": 1.34, "HISS": 1.54, "HSE06, relaxed": 1.3}, {"member": "In:Ga:Zn = 1:3:2, cooled at 10 K/ps", "note": "Over 5 of 8 sites, with a standard error of about 0.25.", "r²SCAN": 1.41, "HSE06": 1.48, "DD-PBE0": 1.54, "HISS": 1.71, "HSE06, relaxed": 1.48}, {"member": "In:Ga:Zn = 0:2:1, cooled at 10 K/ps", "note": "Over 8 of 8 sites, with a standard error of about 0.14.", "r²SCAN": 1.72, "HSE06": 1.78, "DD-PBE0": 1.87, "HISS": 2.0, "HSE06, relaxed": 1.78}], "agreement": {"margin": 0.35, "all methods": {"on_each_member's_sign": {"agree": 6, "disagree": 0}, "on_each_pair's_order": {"agree": 6, "disagree": 0, "too_close_to_tell": 9}}, "DD-PBE0 against HSE06": {"on_each_member's_sign": {"agree": 6, "disagree": 0}, "on_each_pair's_order": {"agree": 6, "disagree": 0, "too_close_to_tell": 9}, "mean_difference": 0.04, "mean_absolute_difference_as_percent_of_the_mean_size": 3.0, "mean_absolute_difference_in_changes_between_members_as_percent_of_their_mean_size": null}, "HISS against HSE06": {"on_each_member's_sign": {"agree": 6, "disagree": 0}, "on_each_pair's_order": {"agree": 6, "disagree": 0, "too_close_to_tell": 9}, "mean_difference": 0.188, "mean_absolute_difference_as_percent_of_the_mean_size": 14.0, "mean_absolute_difference_in_changes_between_members_as_percent_of_their_mean_size": null}, "HSE06, relaxed against HSE06": {"on_each_member's_sign": {"agree": 6, "disagree": 0}, "on_each_pair's_order": {"agree": 6, "disagree": 0, "too_close_to_tell": 9}, "mean_difference": 0.00333, "mean_absolute_difference_as_percent_of_the_mean_size": 0.2, "mean_absolute_difference_in_changes_between_members_as_percent_of_their_mean_size": null}, "r²SCAN against HSE06": {"on_each_member's_sign": {"agree": 3, "disagree": 0}, "on_each_pair's_order": {"agree": 1, "disagree": 0, "too_close_to_tell": 2}, "mean_difference": -0.0667, "mean_absolute_difference_as_percent_of_the_mean_size": 4.4, "mean_absolute_difference_in_changes_between_members_as_percent_of_their_mean_size": null}}}, {"quantity": "the mean over sites of log10 of the rate per second of the lowest hop found at charge 0 (from two H on metals to one H on metal and a hydroxyl), at 400 °C", "methods_and_checks": ["Plane-wave PAW DFT, in periodic amorphous cells of about 72 metal atoms that a learned potential quenched and r²SCAN relaxed. r²SCAN found the structures, and the hybrids are single points there. DD-PBE0 has 1/ε∞ of exact exchange, and HISS is a double range-separated hybrid. \"HSE06, relaxed\" is no single point, but has each structure converged again in HSE06. At each charge DFT relaxed starting structures about the site, and for a full shell that stayed there a learned potential proposed more. The lowest form at the site was taken, which needn't be the lowest in the cell. Where hops were searched, it then settled, step by step, into any lower minimum that it reaches with its electrons kept, either over less than 0.2 eV or, if that minimum is no hop away, by a way no higher than its lowest hop. Values are for the settled form unless they say otherwise. At charge 0 only forms with both H on metals were searched, and others may lie lower. At +2, which was searched less widely, the pair is H₂, or one H on metal with a hydroxyl near it. A hop moves an O or H by over 1.5 Å to another site, or changes what an H is bonded to. It keeps any trapped electrons at every minimum and saddle on its way, and in r²SCAN has a barrier back of at least 0.15 eV. Its barrier is r²SCAN's highest saddle over the start, with no zero-point energy or correction for images. Where it has several, those within 0.1 eV of that one were tested too, and some lower ones, as where its prefactor is large. Its rate adds the waiting time over any of them that lengthens the wait by a quarter or more in some method. An untested one may still be the slowest. A rate is along that one way, and counts no time in any minimum but the start. A hop's end may fall further. A single hop may be undone, so these aren't the activation energies of diffusion. A hop is a site's lowest of its sort in r²SCAN, even where the defect would sooner ionise. A site has no value where none of that sort was converged, and may have none where its search suggests a lower one, so those that have one needn't be typical. Nor has it one in a method in which the hop is shallow, with a filled level at its start or a counted saddle over the conduction edge or within 0.3 eV of it. Rates are from harmonic transition-state theory with quantum modes and no thermal expansion, times Skodje and Truhlar's tunnelling factor for a parabolic barrier. A prefactor is one saddle's rate divided by exp(−barrier/kT), so it includes the zero-point energy, which the barrier leaves out. Every method's rate has r²SCAN's prefactor, in which any other mode within 15 cm⁻¹ of zero counts as 15. Two sites of a cell that give the same values, as where they lead to one form, count once. The methods share their sites, so they can agree on a difference that is only the sites' scatter, and the margin is only about one standard error of a difference. Against the RPA at the same structures, 36 barriers of defects with H were on average 12% lower in r²SCAN, and 7 to 8% in HSE06 and DD-PBE0, while HISS's scattered by 12%. For 24 of bare vacancies, the root mean square difference was 5% in HSE06 and DD-PBE0, 10% in r²SCAN and 14% in HISS. Converged again in cells eight times as large, in r²SCAN at the lower cutoff, 61 barriers moved by 0.10 eV (root mean square; 12% of their mean), and most where the defect rearranges the film widely. Nine more had saddles whose filled level lay over r²SCAN's conduction edge or within 0.3 eV of it, and at least four of those ionised. Even with their electrons kept at the defect, the nine fell by 25% on average (17% in HSE06 at those structures), and two by over 75%. We found no measured barrier or rate that is known to be this defect's, so these values are unchecked. Models of films' anneals and transistors' drift that were built on like calculations have missed their tests against measurements."], "members": [{"member": "In:Ga:Zn = 5:1:3, cooled at 10 K/ps", "note": "Over 4 of 6 sites, with a standard error of about 1.60. In r²SCAN the hop is shallow at 3 of them, where a larger cell would probably lower its barrier.", "HSE06": 3.4, "DD-PBE0": 3.3, "HISS": 2.4, "HSE06, relaxed": 3.4}, {"member": "In:Ga:Zn = 3:1:2, cooled at 10 K/ps", "note": "Over 6 of 7 sites, with a standard error of about 0.99. In r²SCAN the defect would probably ionise first at 1 of them, and the hop is shallow at 2 of them, where a larger cell would probably lower its barrier.", "HSE06": 4.6, "DD-PBE0": 4.5, "HISS": 3.4, "HSE06, relaxed": 4.6}, {"member": "In:Ga:Zn = 4:2:3, cooled at 10 K/ps", "note": "Over 4 of 6 sites, with a standard error of about 1.55. In r²SCAN the defect would probably ionise first at 1 of them, and the hop is shallow at 1 of them, where a larger cell would probably lower its barrier.", "HSE06": 6.4, "DD-PBE0": 6.2, "HISS": 5.2, "HSE06, relaxed": 6.3}, {"member": "In:Ga:Zn = 1:1:1, cooled at 10 K/ps", "note": "Over 11 of 16 sites, with a standard error of about 0.65.", "r²SCAN": 5.0, "HSE06": 4.5, "DD-PBE0": 4.2, "HISS": 2.7, "HSE06, relaxed": 4.5}, {"member": "In:Ga:Zn = 1:3:2, cooled at 10 K/ps", "note": "Over 5 of 8 sites, with a standard error of about 2.01.", "r²SCAN": 4.0, "HSE06": 3.5, "DD-PBE0": 3.0, "HISS": 1.8, "HSE06, relaxed": 3.5}, {"member": "In:Ga:Zn = 0:2:1, cooled at 10 K/ps", "note": "Over 8 of 8 sites, with a standard error of about 1.14.", "r²SCAN": 1.4, "HSE06": 1.0, "DD-PBE0": 0.3, "HISS": -0.7, "HSE06, relaxed": 1.0}], "agreement": {"margin": 2.85, "all methods": {"on_each_member's_sign": {"agree": 2, "disagree": 0, "too_close_to_tell": 4}, "on_each_pair's_order": {"agree": 3, "disagree": 0, "too_close_to_tell": 12}}, "DD-PBE0 against HSE06": {"on_each_member's_sign": {"agree": 5, "disagree": 0, "too_close_to_tell": 1}, "on_each_pair's_order": {"agree": 5, "disagree": 0, "too_close_to_tell": 10}, "mean_difference": -0.317, "mean_absolute_difference_as_percent_of_the_mean_size": 8.1, "mean_absolute_difference_in_changes_between_members_as_percent_of_their_mean_size": null}, "HISS against HSE06": {"on_each_member's_sign": {"agree": 2, "disagree": 0, "too_close_to_tell": 4}, "on_each_pair's_order": {"agree": 4, "disagree": 0, "too_close_to_tell": 11}, "mean_difference": -1.43, "mean_absolute_difference_as_percent_of_the_mean_size": 36.8, "mean_absolute_difference_in_changes_between_members_as_percent_of_their_mean_size": null}, "HSE06, relaxed against HSE06": {"on_each_member's_sign": {"agree": 5, "disagree": 0, "too_close_to_tell": 1}, "on_each_pair's_order": {"agree": 4, "disagree": 0, "too_close_to_tell": 11}, "mean_difference": -0.0167, "mean_absolute_difference_as_percent_of_the_mean_size": 0.4, "mean_absolute_difference_in_changes_between_members_as_percent_of_their_mean_size": null}, "r²SCAN against HSE06": {"on_each_member's_sign": {"agree": 2, "disagree": 0, "too_close_to_tell": 1}, "on_each_pair's_order": {"agree": 1, "disagree": 0, "too_close_to_tell": 2}, "mean_difference": 0.467, "mean_absolute_difference_as_percent_of_the_mean_size": 15.6, "mean_absolute_difference_in_changes_between_members_as_percent_of_their_mean_size": null}}}, {"quantity": "the mean over sites of the barrier of the lowest hop found at charge 0 (from two H on metals to H₂), in eV", "methods_and_checks": ["Plane-wave PAW DFT, in periodic amorphous cells of about 72 metal atoms that a learned potential quenched and r²SCAN relaxed. r²SCAN found the structures, and the hybrids are single points there. DD-PBE0 has 1/ε∞ of exact exchange, and HISS is a double range-separated hybrid. \"HSE06, relaxed\" is no single point, but has each structure converged again in HSE06. At each charge DFT relaxed starting structures about the site, and for a full shell that stayed there a learned potential proposed more. The lowest form at the site was taken, which needn't be the lowest in the cell. Where hops were searched, it then settled, step by step, into any lower minimum that it reaches with its electrons kept, either over less than 0.2 eV or, if that minimum is no hop away, by a way no higher than its lowest hop. Values are for the settled form unless they say otherwise. At charge 0 only forms with both H on metals were searched, and others may lie lower. At +2, which was searched less widely, the pair is H₂, or one H on metal with a hydroxyl near it. A hop moves an O or H by over 1.5 Å to another site, or changes what an H is bonded to. It keeps any trapped electrons at every minimum and saddle on its way, and in r²SCAN has a barrier back of at least 0.15 eV. Its barrier is r²SCAN's highest saddle over the start, with no zero-point energy or correction for images. Where it has several, those within 0.1 eV of that one were tested too, and some lower ones, as where its prefactor is large. Its rate adds the waiting time over any of them that lengthens the wait by a quarter or more in some method. An untested one may still be the slowest. A rate is along that one way, and counts no time in any minimum but the start. A hop's end may fall further. A single hop may be undone, so these aren't the activation energies of diffusion. A hop is a site's lowest of its sort in r²SCAN, even where the defect would sooner ionise. A site has no value where none of that sort was converged, and may have none where its search suggests a lower one, so those that have one needn't be typical. Nor has it one in a method in which the hop is shallow, with a filled level at its start or a counted saddle over the conduction edge or within 0.3 eV of it. Two sites of a cell that give the same values, as where they lead to one form, count once. The methods share their sites, so they can agree on a difference that is only the sites' scatter, and the margin is only about one standard error of a difference. Against the RPA at the same structures, 36 barriers of defects with H were on average 12% lower in r²SCAN, and 7 to 8% in HSE06 and DD-PBE0, while HISS's scattered by 12%. For 24 of bare vacancies, the root mean square difference was 5% in HSE06 and DD-PBE0, 10% in r²SCAN and 14% in HISS. Converged again in cells eight times as large, in r²SCAN at the lower cutoff, 61 barriers moved by 0.10 eV (root mean square; 12% of their mean), and most where the defect rearranges the film widely. Nine more had saddles whose filled level lay over r²SCAN's conduction edge or within 0.3 eV of it, and at least four of those ionised. Even with their electrons kept at the defect, the nine fell by 25% on average (17% in HSE06 at those structures), and two by over 75%. We found no measured barrier or rate that is known to be this defect's, so these values are unchecked. Models of films' anneals and transistors' drift that were built on like calculations have missed their tests against measurements."], "members": [{"member": "In:Ga:Zn = 5:1:3, cooled at 10 K/ps", "note": "Over 4 of 6 sites, with a standard error of about 0.13. In r²SCAN the hop is shallow at 3 of them, where a larger cell would probably lower its barrier.", "DD-PBE0": 1.17, "HISS": 1.35, "HSE06, relaxed": 1.13}, {"member": "In:Ga:Zn = 3:1:2, cooled at 10 K/ps", "note": "Over 4 of 7 sites, with a standard error of about 0.11. In r²SCAN the hop is shallow at 3 of them, where a larger cell would probably lower its barrier.", "HSE06": 1.14, "DD-PBE0": 1.16, "HISS": 1.24, "HSE06, relaxed": 1.15}, {"member": "In:Ga:Zn = 4:2:3, cooled at 10 K/ps", "note": "Over 4 of 6 sites, with a standard error of about 0.17. In r²SCAN the defect would probably ionise first at 1 of them, and the hop is shallow at 4 of them, where a larger cell would probably lower its barrier.", "HSE06": 1.46, "DD-PBE0": 1.51, "HISS": 1.7, "HSE06, relaxed": 1.47}, {"member": "In:Ga:Zn = 1:1:1, cooled at 10 K/ps", "note": "Over 13 of 16 sites, with a standard error of about 0.05. In r²SCAN the hop is shallow at 3 of them, where a larger cell would probably lower its barrier.", "HSE06": 1.31, "DD-PBE0": 1.36, "HISS": 1.49, "HSE06, relaxed": 1.31}, {"member": "In:Ga:Zn = 1:3:2, cooled at 10 K/ps", "note": "Over 6 of 8 sites, with a standard error of about 0.07.", "r²SCAN": 1.32, "HSE06": 1.41, "DD-PBE0": 1.48, "HISS": 1.62, "HSE06, relaxed": 1.41}, {"member": "In:Ga:Zn = 0:2:1, cooled at 10 K/ps", "note": "Over 7 of 8 sites, with a standard error of about 0.11.", "r²SCAN": 1.33, "HSE06": 1.39, "DD-PBE0": 1.48, "HISS": 1.58, "HSE06, relaxed": 1.39}], "agreement": {"margin": 0.23, "all methods": {"on_each_member's_sign": {"agree": 6, "disagree": 0}, "on_each_pair's_order": {"agree": 5, "disagree": 0, "too_close_to_tell": 10}}, "HISS against DD-PBE0": {"on_each_member's_sign": {"agree": 6, "disagree": 0}, "on_each_pair's_order": {"agree": 5, "disagree": 0, "too_close_to_tell": 10}, "mean_difference": 0.137, "mean_absolute_difference_as_percent_of_the_mean_size": 10.0, "mean_absolute_difference_in_changes_between_members_as_percent_of_their_mean_size": null}, "HSE06, relaxed against DD-PBE0": {"on_each_member's_sign": {"agree": 6, "disagree": 0}, "on_each_pair's_order": {"agree": 6, "disagree": 0, "too_close_to_tell": 9}, "mean_difference": -0.05, "mean_absolute_difference_as_percent_of_the_mean_size": 3.7, "mean_absolute_difference_in_changes_between_members_as_percent_of_their_mean_size": null}, "HSE06 against DD-PBE0": {"on_each_member's_sign": {"agree": 5, "disagree": 0}, "on_each_pair's_order": {"agree": 3, "disagree": 0, "too_close_to_tell": 7}, "mean_difference": -0.056, "mean_absolute_difference_as_percent_of_the_mean_size": 4.0, "mean_absolute_difference_in_changes_between_members_as_percent_of_their_mean_size": null}, "r²SCAN against DD-PBE0": {"on_each_member's_sign": {"agree": 2, "disagree": 0}, "on_each_pair's_order": {"agree": 0, "disagree": 0, "too_close_to_tell": 1}, "mean_difference": -0.155, "mean_absolute_difference_as_percent_of_the_mean_size": 10.5, "mean_absolute_difference_in_changes_between_members_as_percent_of_their_mean_size": null}}}, {"quantity": "the mean over sites of log10 of the rate per second of the lowest hop found at charge 0 (from two H on metals to H₂), at 400 °C", "methods_and_checks": ["Plane-wave PAW DFT, in periodic amorphous cells of about 72 metal atoms that a learned potential quenched and r²SCAN relaxed. r²SCAN found the structures, and the hybrids are single points there. DD-PBE0 has 1/ε∞ of exact exchange, and HISS is a double range-separated hybrid. \"HSE06, relaxed\" is no single point, but has each structure converged again in HSE06. At each charge DFT relaxed starting structures about the site, and for a full shell that stayed there a learned potential proposed more. The lowest form at the site was taken, which needn't be the lowest in the cell. Where hops were searched, it then settled, step by step, into any lower minimum that it reaches with its electrons kept, either over less than 0.2 eV or, if that minimum is no hop away, by a way no higher than its lowest hop. Values are for the settled form unless they say otherwise. At charge 0 only forms with both H on metals were searched, and others may lie lower. At +2, which was searched less widely, the pair is H₂, or one H on metal with a hydroxyl near it. A hop moves an O or H by over 1.5 Å to another site, or changes what an H is bonded to. It keeps any trapped electrons at every minimum and saddle on its way, and in r²SCAN has a barrier back of at least 0.15 eV. Its barrier is r²SCAN's highest saddle over the start, with no zero-point energy or correction for images. Where it has several, those within 0.1 eV of that one were tested too, and some lower ones, as where its prefactor is large. Its rate adds the waiting time over any of them that lengthens the wait by a quarter or more in some method. An untested one may still be the slowest. A rate is along that one way, and counts no time in any minimum but the start. A hop's end may fall further. A single hop may be undone, so these aren't the activation energies of diffusion. A hop is a site's lowest of its sort in r²SCAN, even where the defect would sooner ionise. A site has no value where none of that sort was converged, and may have none where its search suggests a lower one, so those that have one needn't be typical. Nor has it one in a method in which the hop is shallow, with a filled level at its start or a counted saddle over the conduction edge or within 0.3 eV of it. Rates are from harmonic transition-state theory with quantum modes and no thermal expansion, times Skodje and Truhlar's tunnelling factor for a parabolic barrier. A prefactor is one saddle's rate divided by exp(−barrier/kT), so it includes the zero-point energy, which the barrier leaves out. Every method's rate has r²SCAN's prefactor, in which any other mode within 15 cm⁻¹ of zero counts as 15. Two sites of a cell that give the same values, as where they lead to one form, count once. The methods share their sites, so they can agree on a difference that is only the sites' scatter, and the margin is only about one standard error of a difference. Against the RPA at the same structures, 36 barriers of defects with H were on average 12% lower in r²SCAN, and 7 to 8% in HSE06 and DD-PBE0, while HISS's scattered by 12%. For 24 of bare vacancies, the root mean square difference was 5% in HSE06 and DD-PBE0, 10% in r²SCAN and 14% in HISS. Converged again in cells eight times as large, in r²SCAN at the lower cutoff, 61 barriers moved by 0.10 eV (root mean square; 12% of their mean), and most where the defect rearranges the film widely. Nine more had saddles whose filled level lay over r²SCAN's conduction edge or within 0.3 eV of it, and at least four of those ionised. Even with their electrons kept at the defect, the nine fell by 25% on average (17% in HSE06 at those structures), and two by over 75%. We found no measured barrier or rate that is known to be this defect's, so these values are unchecked. Models of films' anneals and transistors' drift that were built on like calculations have missed their tests against measurements."], "members": [{"member": "In:Ga:Zn = 5:1:3, cooled at 10 K/ps", "note": "Over 4 of 6 sites, with a standard error of about 1.02. In r²SCAN the hop is shallow at 3 of them, where a larger cell would probably lower its barrier.", "DD-PBE0": 4.7, "HISS": 3.3, "HSE06, relaxed": 5.0}, {"member": "In:Ga:Zn = 3:1:2, cooled at 10 K/ps", "note": "Over 4 of 7 sites, with a standard error of about 0.90. In r²SCAN the hop is shallow at 3 of them, where a larger cell would probably lower its barrier.", "HSE06": 4.6, "DD-PBE0": 4.4, "HISS": 3.9, "HSE06, relaxed": 4.5}, {"member": "In:Ga:Zn = 4:2:3, cooled at 10 K/ps", "note": "Over 4 of 6 sites, with a standard error of about 1.09. In r²SCAN the defect would probably ionise first at 1 of them, and the hop is shallow at 4 of them, where a larger cell would probably lower its barrier.", "HSE06": 3.1, "DD-PBE0": 2.8, "HISS": 1.3, "HSE06, relaxed": 3.0}, {"member": "In:Ga:Zn = 1:1:1, cooled at 10 K/ps", "note": "Over 13 of 16 sites, with a standard error of about 0.51. In r²SCAN the hop is shallow at 3 of them, where a larger cell would probably lower its barrier.", "HSE06": 3.8, "DD-PBE0": 3.4, "HISS": 2.4, "HSE06, relaxed": 3.8}, {"member": "In:Ga:Zn = 1:3:2, cooled at 10 K/ps", "note": "Over 6 of 8 sites, with a standard error of about 0.63.", "r²SCAN": 4.4, "HSE06": 3.7, "DD-PBE0": 3.2, "HISS": 2.1, "HSE06, relaxed": 3.7}, {"member": "In:Ga:Zn = 0:2:1, cooled at 10 K/ps", "note": "Over 7 of 8 sites, with a standard error of about 0.84.", "r²SCAN": 3.6, "HSE06": 3.1, "DD-PBE0": 2.4, "HISS": 1.7, "HSE06, relaxed": 3.1}], "agreement": {"margin": 1.54, "all methods": {"on_each_member's_sign": {"agree": 5, "disagree": 0, "too_close_to_tell": 1}, "on_each_pair's_order": {"agree": 2, "disagree": 0, "too_close_to_tell": 13}}, "HISS against DD-PBE0": {"on_each_member's_sign": {"agree": 5, "disagree": 0, "too_close_to_tell": 1}, "on_each_pair's_order": {"agree": 4, "disagree": 0, "too_close_to_tell": 11}, "mean_difference": -1.03, "mean_absolute_difference_as_percent_of_the_mean_size": 29.7, "mean_absolute_difference_in_changes_between_members_as_percent_of_their_mean_size": null}, "HSE06, relaxed against DD-PBE0": {"on_each_member's_sign": {"agree": 6, "disagree": 0}, "on_each_pair's_order": {"agree": 2, "disagree": 0, "too_close_to_tell": 13}, "mean_difference": 0.367, "mean_absolute_difference_as_percent_of_the_mean_size": 10.5, "mean_absolute_difference_in_changes_between_members_as_percent_of_their_mean_size": null}, "HSE06 against DD-PBE0": {"on_each_member's_sign": {"agree": 5, "disagree": 0}, "on_each_pair's_order": {"agree": 0, "disagree": 0, "too_close_to_tell": 10}, "mean_difference": 0.42, "mean_absolute_difference_as_percent_of_the_mean_size": 13.0, "mean_absolute_difference_in_changes_between_members_as_percent_of_their_mean_size": null}, "r²SCAN against DD-PBE0": {"on_each_member's_sign": {"agree": 2, "disagree": 0}, "on_each_pair's_order": {"agree": 0, "disagree": 0, "too_close_to_tell": 1}, "mean_difference": 1.2, "mean_absolute_difference_as_percent_of_the_mean_size": 42.9, "mean_absolute_difference_in_changes_between_members_as_percent_of_their_mean_size": null}}}]}